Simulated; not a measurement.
{"compound": "Ru(tmeda)(acac)2", "formula": "C16H30N2O4Ru", "g_per_mol": 415.5, "ligands_with_charges_guessed_from_their_bond_lengths": {"tmeda": "CN(C)CCN(C)C, bound by 2 N", "acac": "CC(=O)C=C(C)[O-], bound by 2 O"}, "crystal": "The start is a measured structure (at 100 K, Halbach et al., 2012, doi:10.1039/c2dt30810j; COD 7019623). As it's used here, it's in P-1 and is made of molecules, with 2 C16H30N2O4Ru in a primitive cell.", "method": "Plane-wave PAW DFT in VASP 6.6.1, at 520 eV, without spin–orbit coupling. rev-vdW-DF2 relaxed the crystal, with its cell and in its starting symmetry unless a mode at Γ proved clearly unstable, and the free molecule. r²SCAN-D4, r²SCAN+rVV10 and, in all but the dearest crystals, PBE0-D4 are single points on those structures. The compound is taken to stay this crystal and to evaporate whole: melting, other crystal forms, the loss of a ligand and decomposition weren't calculated, so a value doesn't show that it can be sublimed. Each molecule is in a cube that keeps it over 9 Å from its images, with a dipole correction. The crystal's k-mesh is 2×2×2 for its energies, in a primitive cell of 7.8×9.8×13.0 Å, and repeats over at least 10.5 Å for its relaxation. PBE0's exact exchange is cut off at 7 Å in both phases. No larger or smaller molecule was tried in the vapour. Its vibrations weren't calculated, so it has no vapour pressure, and the crystal's stability is untested.", "known_errors": ["In a check against measurements, rev-vdW-DF2 met our marks for enthalpies and temperatures, but missed our mark for changes between like compounds. They're mostly halides, carbonyls, cyclopentadienyls and β-diketonates, with no amide or alkoxide. Some vibrations, single points and gases' shapes were redone after its first scores.", "On 69 measured crystals the enthalpy's mean error was 13% in rev-vdW-DF2, 13% in r²SCAN-D4, 19% in r²SCAN+rVV10 and 11% in PBE0-D4, with biases of +8%, +3%, +17% and +3%. Part of that is the measurements', as two of one compound differ by 13% on average, in the 39 that have several. In rev-vdW-DF2 the change between 92 like pairs was off by 14 kJ/mol (81% of its mean size), with the right sign in 40 of the 53 changes of 10 kJ/mol or more.", "On 29, the kelvins at which a measured pressure is reached were off by 8%, 12%, 8% and 12%, in that order of methods, and the pressures by a mean 1.0, 1.6, 1.0 and 1.7 powers of ten. For the 16 metal-organics, hypothetical packings included, log10 of the calculated pressure over the measured one averaged +1.2, +1.9, +0.1 and +2.4, and 9 M(acac)3's entropies of sublimation were 12 to 20% too high, which r²SCAN+rVV10's high enthalpies offset.", "Hypothetical packings were off by 24% in 25 enthalpies and 15% in 6 temperatures, in rev-vdW-DF2. The worst temperature, ZrBr4's, was off by -44%.", "A second DFT program, our DFT code, repeated 44 early crystals' static energies on the same structures. It differed by a mean 1.5% in r²SCAN+rVV10, but was always lower in rev-vdW-DF2: by 4 to 7% for compounds with carbon, and by up to 18% for halides.", "In small crystals, 680 eV (six tested) or finer grids (five) moved the static energies by 0.6% at most. Another 3 Å on the least vacuum and the mesh's least repeat (eleven) moved them by up to 0.3%, or 2% in SbI3. A larger cell for the vibrations moved six crystals' entropies by up to 1.6%, and their lowest optical modes by up to 7%, but in 39 whose first cell had forces of over 0.04 eV/Å it moved the entropy by up to 6%, and in 17 of those a low mode by 10 to 58%. ", "For a random 30 early molecules of over 35 atoms, a longer search of the gas's shapes, from another seed, gained at most 0.6 kJ/mol (0.3% of the static energy). "], "spin": {"net_unpaired_electrons": "0", "about": "The lowest that was found in r²SCAN, for the molecule in its starting shape. It's held in both phases, with the crystal's molecules parallel.", "others_in_kJ_per_mol_above_it": {"2": 176}}, "sublimation": [{"change": "Ru(tmeda)(acac)2, crystal → Ru(tmeda)(acac)2, gas", "static_energy_kJ_per_mol": {"rev-vdW-DF2": 131.5, "r²SCAN-D4": 121.5, "r²SCAN+rVV10": 139.0, "PBE0-D4": 112.9, "range": "26.1 kJ/mol, 21% of their mean size"}, "enthalpy_at_298_K_kJ_per_mol_guessed_as_2RT_less": {"rev-vdW-DF2": 126.5, "r²SCAN-D4": 116.5, "r²SCAN+rVV10": 134.1, "PBE0-D4": 107.9, "range": "26.2 kJ/mol, 22% of their mean size"}}], "parts_of_the_first_static_energy_kJ_per_mol": {"parting_the_rigid_molecules_in_rev-vdW-DF2": 138.0, "their_relaxing_in_the_gas_in_rev-vdW-DF2": -6.6, "the_D4_term_of_r²SCAN-D4": 81.8, "the_D4_term_of_PBE0-D4": 129.3}, "in_rev-vdW-DF2": {"mean_bonds_Å": {"measured": {"Ru–O": 2.054, "Ru–N": 2.145}, "relaxed_crystal": {"Ru–O": 2.038, "Ru–N": 2.159}, "gas": {"Ru–O": 2.028, "Ru–N": 2.161}}, "crystal": {"density_g_per_cm3": 1.52, "short_contacts_between_molecules_Å": {"H···H": 2.11, "C···H": 2.77, "O···H": 2.53}, "space_group": "P-1", "hall_symbol": "-P 1", "cell_Å_and_degrees": [7.809, 9.839, 12.962, 75.608, 88.099, 70.463], "fractional_sites": "Ru 0.6163 0.6177 0.7487; O 0.4465 0.7406 0.8397; O 0.7741 0.7501 0.7164; O 0.7841 0.4928 0.6574; O 0.7673 0.4985 0.8866; N 0.4422 0.4839 0.7741; N 0.4397 0.7438 0.6076; C 0.6019 0.9180 0.8198; C 0.9872 0.3254 0.8052; C 0.4665 0.8568 0.8597; C 0.7430 0.8657 0.7539; C 0.9276 0.3802 0.6968; C 0.9102 0.3823 0.8921; C 0.3258 0.9327 0.9286; C 0.8758 0.9489 0.7237; C 0.0342 0.2983 0.6181; C 0.9978 0.3034 0.0026; C 0.5204 0.3435 0.7407; C 0.3966 0.4455 0.8874; C 0.3271 0.8945 0.6167; C 0.5445 0.7616 0.5110; C 0.2728 0.5825 0.7077; C 0.3202 0.6556 0.5984; H 0.5989 0.0173 0.8442; H 0.1100 0.2273 0.8241; H 0.1890 0.9743 0.8883; H 0.3202 0.8531 0.0043; H 0.3539 0.0268 0.9466; H 0.0010 0.8918 0.7762; H 0.9149 0.9496 0.6411; H 0.8206 0.0640 0.7319; H 0.0395 0.3764 0.5417; H 0.1738 0.2299 0.6498; H 0.9678 0.2225 0.6011; H 0.8938 0.2814 0.0575; H 0.1056 0.1970 0.0039; H 0.0586 0.3724 0.0341; H 0.4221 0.2826 0.7504; H 0.6449 0.2744 0.7908; H 0.5576 0.3662 0.6574; H 0.5218 0.3771 0.9365; H 0.2991 0.3842 0.8967; H 0.3379 0.5474 0.9144; H 0.2430 0.8856 0.6856; H 0.4172 0.9550 0.6284; H 0.2385 0.9564 0.5431; H 0.6350 0.8224 0.5217; H 0.6289 0.6513 0.5023; H 0.4520 0.8243 0.4392; H 0.1996 0.6671 0.7502; H 0.1820 0.5191 0.7008; H 0.1944 0.7279 0.5493; H 0.3944 0.5709 0.5562"}, "gas": {"Ru(tmeda)(acac)2": {"search": "The learned potential OrbMol-v2 relaxed 16 shaken starts, with any groups turned, and no other isomer tried. DFT relaxed the shape that it has in the crystal's start, and the potential's lowest. They ended within 0.3 kJ/mol.", "ligand_atoms_at_bonding_distance": "Ru has 2 N and 4 O", "dipole_D": 4.07, "structure_Å": "Ru -0.122 -0.106 0.019; O -1.430 1.285 -0.678; O 1.274 0.263 -1.398; O 1.194 -1.490 0.715; O 0.664 1.417 1.095; N -1.574 -0.603 1.540; N -1.059 -1.679 -1.128; C 0.047 2.074 -2.403; C 2.454 0.095 2.011; C -1.139 2.090 -1.645; C 1.156 1.216 -2.259; C 2.187 -1.181 1.481; C 1.731 1.287 1.807; C -2.210 3.108 -1.958; C 2.350 1.384 -3.169; C 3.101 -2.335 1.818; C 2.206 2.566 2.456; C -0.984 -1.357 2.670; C -2.239 0.604 2.086; C -1.920 -1.160 -2.215; C -0.061 -2.598 -1.726; C -2.571 -1.440 0.816; C -1.874 -2.413 -0.120; H 0.126 2.830 -3.185; H 3.341 0.175 2.642; H -3.149 2.598 -2.231; H -2.420 3.712 -1.061; H -1.920 3.777 -2.778; H 3.238 1.641 -2.569; H 2.572 0.431 -3.677; H 2.191 2.164 -3.924; H 3.506 -2.771 0.891; H 3.935 -2.030 2.463; H 2.532 -3.132 2.327; H 1.394 3.007 3.055; H 3.081 2.407 3.099; H 2.464 3.301 1.676; H -0.506 -2.274 2.305; H -1.764 -1.609 3.415; H -0.211 -0.736 3.142; H -1.485 1.212 2.601; H -3.039 0.319 2.796; H -2.651 1.190 1.256; H -2.690 -0.497 -1.804; H -1.299 -0.573 -2.905; H -2.395 -1.996 -2.763; H 0.538 -2.034 -2.453; H 0.605 -2.963 -0.936; H -0.565 -3.444 -2.231; H -3.216 -0.756 0.246; H -3.214 -1.992 1.532; H -2.620 -3.066 -0.618; H -1.187 -3.061 0.444"}}}, "run_times": ["r²SCAN single point on a molecule, to choose its spin, in VASP, 2 runs (53 atoms): 89 to 284 s each on 16 vCPUs (AMD EPYC).", "rev-vdW-DF2 relaxation of a crystal and its cell in VASP (106 atoms): 1,018 s on 16 vCPUs (AMD EPYC).", "single points on a crystal, up to r²SCAN+rVV10, in VASP (106 atoms): 492 s on 16 vCPUs (AMD EPYC).", "single points on a crystal, up to PBE0, in VASP (106 atoms): 5,995 s on 16 vCPUs (Intel Xeon).", "rev-vdW-DF2 single point on a molecule in its crystal's shape, in VASP (53 atoms): 201 s on 16 vCPUs (AMD EPYC).", "a search of a molecule's shapes, with the learned potential OrbMol-v2 (53 atoms): 103 s on 8 vCPUs (AMD EPYC).", "rev-vdW-DF2 relaxation of a molecule in VASP, 2 runs (53 atoms): 923 to 1,176 s each on 16 vCPUs (AMD EPYC).", "single points on a molecule, up to r²SCAN+rVV10, in VASP (53 atoms): 537 s on 16 vCPUs (AMD EPYC).", "single points on a molecule, up to PBE0, in VASP (53 atoms): 501 s on 16 vCPUs (Intel Xeon)."]}